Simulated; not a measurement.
{"formula": "La2Pt3Al4Si", "space_group": "P-4m2", "property": "electric field gradients and quadrupole couplings", "method": {"name": "r²SCAN", "program": "dft", "known_error": "These runs use's own PAW data, which differ from the ground state's."}, "notes": ["The gradients are for atoms at rest. Vzz is the tensor's principal value of largest size. A coupling is the size of eQVzz/h, for the isotope's tabulated quadrupole moment Q (Stone, IAEA, INDC(NDS)-0833, 2021). A site's number counts its element's sites in the structure's order.", "Spin–orbit coupling is left out, which can move the gradients at and beside Pt. In our tests it moved some heavy elements' by next to nothing, and Bi's in Bi₂Se₃ by over half."], "caution": "Some of these results are doubtful; see the notes after them.", "values": {"sites": {"La": {"Vzz_1e21_V_per_m2": 7.1, "asymmetry": 0.89, "isotope": "139La", "quadrupole_coupling_size_MHz": 35.4, "highest_NQR_line_MHz": 6.94}, "Pt1": {"Vzz_1e21_V_per_m2": -13.6, "asymmetry": 0.0, "Vzz_axis": "along c"}, "Pt2": {"Vzz_1e21_V_per_m2": -2.41, "asymmetry": 0.5, "Vzz_axis": "at right angles to c"}, "Al1": {"Vzz_1e21_V_per_m2": -0.16, "asymmetry": 0.0, "isotope": "27Al", "quadrupole_coupling_size_MHz": 0.549, "highest_NQR_line_MHz": 0.165}, "Al2": {"Vzz_1e21_V_per_m2": 0.32, "asymmetry": 0.0, "isotope": "27Al", "quadrupole_coupling_size_MHz": 1.13, "highest_NQR_line_MHz": 0.338}, "Al3": {"Vzz_1e21_V_per_m2": 1.69, "asymmetry": 0.1, "isotope": "27Al", "quadrupole_coupling_size_MHz": 6.0, "highest_NQR_line_MHz": 1.8}, "Si": {"Vzz_1e21_V_per_m2": -5.66, "asymmetry": 0.0}}}, "structure": {"cell": {"a": 4.347, "c": 10.321}, "sites": [["La", "2g", 0, 0.5, 0.2461], ["Pt", "1a", 0, 0, 0], ["Pt", "2g", 0, 0.5, 0.6281], ["Al", "1c", 0.5, 0.5, 0.5], ["Al", "1d", 0, 0, 0.5], ["Al", "2g", 0, 0.5, 0.8683], ["Si", "1b", 0.5, 0.5, 0]], "relaxed_in": "r²SCAN", "starting_structure": "a calculated one from the Alexandria database"}, "ground_state": {"method": "r²SCAN", "program": "dft", "energy_above_hull_meV_per_atom": 74, "magnetic_order": "none"}, "notes_on_the_results": {"notes": ["At Pt1, a coarser mesh of k-points changes the gradient by 6%.", "At Pt2, a coarser mesh of k-points changes the gradient by 6%.", "By Löwdin's projections in the DFT code, Pt1's d orbitals hold 9.05 electrons, and dxy + dx²−y² − (dxz + dyz)/2 − dz² is +0.01, with z along the axis of Vzz; Pt2's d orbitals hold 9.04 electrons, and dxy + dx²−y² − (dxz + dyz)/2 − dz² is 0.00, with z along the axis of Vzz. These counts move charge from anions to cations, so they compare only between sites with like neighbours, and to about 0.03 electron. A positive imbalance makes Vzz more positive, but uneven p orbitals, which aren't counted, often outweigh it.", "The gradient at Pt1 and Pt2 is what is left of large parts that cancel.", "At La, Al1, Al2, Al3 and Si, a coarser mesh of k-points may change the gradient by up to a quarter, or by 0.04 × 10²¹ V/m² where it is small.", "We haven't compared a gradient at Pt1 and Pt2 with measurement, so the known error doesn't cover it.", "Where the asymmetry is near 1, Vzz's sign and axis say little."]}, "run_times": {"this_property": ["r²SCAN single point with electric field gradients (10 atoms, 2,000 k-points): 1.9 min on 4 vCPUs (Intel Xeon).", "r²SCAN single point with electric field gradients on a coarser k-mesh as a check (10 atoms, 968 k-points): 82 s on 4 vCPUs (Intel Xeon).", "r²SCAN single point (10 atoms, 432 k-points): 31 s on 4 vCPUs (AMD EPYC).", "Together these used 15 vCPU-minutes."]}}